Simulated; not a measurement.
{"material": "amorphous Sb₃₃In₁₄Te₅₃", "family": "selector and phase-change alloys", "design": {"base": "Te", "second": "In", "second_percent": 14, "third": "Sb", "third_percent": 33, "fourth": null, "fourth_percent": 0}, "nominal_atomic_percent": {"In": 14.0, "Sb": 33.0, "Te": 53.0}, "method": "One cell of this glass, which learned potentials quenched from the melt and DFT then relaxed. One cell's values scatter about the glass's. The melts were cooled under a load, which was chosen to bring six trial glasses near their measured densities. So fast a quench leaves more disorder than a real glass has, and the composition may really crystallise or unmix. VASP then calculated the cells in r²SCAN+rVV10 at one k-point, without spin. A cell counts as relaxed if no force is over 0.15 eV/Å. A learned potential proposes how the ions follow a strain or a field, and directions in which it slides are pinned. That can leave one cell's modulus a fifth too high. The moduli are Voigt's averages, an upper bound. Neighbours are counted within 0.4 Å of the sum of their covalent radii but not across four-membered rings, and their means are over the atoms. The mean bond length averages each kind of bond's median. The formation energy is from the elements' crystals and molecules, whose runs had their own cutoff and k-meshes, with no correction. The electrons' responses are plain r²SCAN's. The spectrum is of independent electrons on a finer mesh, with the empty bands raised by HSE06's shift. Tauc's line is fitted where α is 100,000 to 400,000 per cm. The index is at 1550 nm, from that spectrum alone. The index leaves out the defects' absorption, below the Tauc gap or under 0.25 eV in r²SCAN. A nearly gapless cell's index can be a fifth from the others'.", "check_against_measurements": {"summary": "Against measurements on chalcogenide films and glasses, this method's mean error, and its root-mean-square error in a change, were: density 3% low and 4% (32 cases, and 1 with no value); Young's modulus 14% low and 20% (32 cases); index 7% high and 11% (18 cases); dielectric constant κ 4% high and 24% (8 cases, and 2 with no value); Tauc gap 22% low and 29% (27 cases). Over amorphous materials of all sorts, they were 1% high and 2% for 50 bond lengths, and 1% high and 13% for 53 coordination numbers. Between like materials the Tauc gap did no better than predicting no change. There were too few cases to judge dielectric constant κ. No formation energy or thermal conductivity was compared.", "properties": {"density": {"bar": "met", "least_change_taken_as_resolved": "10%"}, "Young's modulus": {"bar": "missed, with an error in a change of 20%, against a bar of 13% and 44% for predicting no change", "least_change_taken_as_resolved": "22%"}, "refractive index": {"bar": "missed, with an error in a change of 11%, against a bar of 3.5% and 22% for predicting no change", "least_change_taken_as_resolved": "13%"}, "mean bond length": {"bar": "missed, with an error in a change of 2.7% among films, against a bar of 2% and 22% for predicting no change", "least_change_taken_as_resolved": "4%"}, "mean coordination number": {"bar": "missed, with an error in a change of 13% (15% among films), against a bar of 10% and 69% for predicting no change", "least_change_taken_as_resolved": "17%"}}, "failed": {"Tauc gap, between like materials": "an error in a change of 29%, against a bar of 9% and 24% for predicting no change"}}, "atoms_in_the_cell": {"In": 14, "Sb": 34, "Te": 54}, "density_g_per_cm3": 5.97, "youngs_modulus_gpa": 27.875, "mean_coordination": 2.941, "mean_bond_length_angstrom": 2.895, "formation_energy_ev_per_atom": -0.087, "refractive_index": 4.992, "tauc_gap_ev": 0.617, "bulk_modulus_gpa": 21.384, "shear_modulus_gpa": 10.865, "hse06_gap_between_levels_at_gamma_ev": 0.694, "failures": ["It gave no response to a field. The electrons didn't reach self-consistency."], "structure_from_the_learned_potential": {"cubic_cell_side_angstrom": 14.946, "positions_angstrom": {"In": [[6.422, 7.437, 1.618], [6.071, 6.396, 9.455], [10.801, 2.335, 7.262], [1.391, 14.838, 1.574], [6.676, 9.985, 5.408], [5.647, 12.664, 13.214], [12.033, 13.36, 11.32], [2.485, 3.437, 8.502], [13.275, 4.827, 2.215], [7.737, 10.63, 9.239], [8.258, 14.423, 7.515], [5.761, 8.517, 12.996], [7.075, 3.293, 12.559], [0.356, 0.902, 11.826]], "Sb": [[10.042, 8.294, 13.594], [14.454, 13.049, 2.733], [2.255, 10.53, 13.734], [14.538, 4.751, 11.237], [2.65, 8.103, 10.202], [13.753, 5.495, 6.72], [13.183, 11.868, 7.841], [6.245, 13.88, 3.036], [9.797, 0.733, 3.322], [3.546, 11.523, 8.009], [9.63, 13.136, 0.54], [1.316, 6.039, 5.0], [12.074, 10.791, 4.035], [0.307, 11.938, 11.971], [6.753, 3.029, 2.282], [4.438, 1.1, 14.376], [5.187, 11.475, 1.751], [10.4, 12.905, 6.459], [1.96, 1.459, 5.338], [10.483, 4.278, 14.416], [11.619, 7.852, 4.303], [13.421, 8.397, 10.789], [3.053, 11.427, 4.053], [3.382, 12.895, 0.033], [2.276, 3.768, 1.931], [1.107, 10.791, 1.998], [7.352, 14.486, 11.84], [3.396, 4.113, 4.536], [1.871, 13.858, 8.329], [13.023, 3.01, 0.034], [7.091, 2.749, 8.626], [3.024, 7.825, 6.428], [1.536, 10.335, 6.319], [13.635, 8.757, 0.528]], "Te": [[11.434, 7.077, 1.174], [9.299, 12.753, 3.804], [7.486, 0.164, 0.726], [13.301, 14.439, 9.049], [11.955, 4.66, 4.676], [9.399, 1.944, 13.279], [5.713, 8.862, 8.158], [1.649, 1.667, 14.325], [5.372, 3.878, 14.828], [4.383, 6.306, 11.662], [9.637, 12.64, 12.64], [7.087, 1.225, 5.641], [9.786, 6.257, 7.585], [0.872, 13.613, 5.229], [8.192, 9.283, 2.88], [11.357, 6.478, 11.878], [6.491, 13.184, 9.417], [5.44, 12.52, 6.054], [0.507, 10.471, 9.254], [7.814, 6.519, 14.201], [8.887, 7.183, 4.751], [2.093, 3.357, 11.252], [4.217, 10.642, 11.625], [11.879, 0.62, 5.34], [8.12, 8.815, 11.301], [0.876, 6.319, 2.177], [12.761, 8.238, 6.909], [8.177, 4.799, 10.415], [13.76, 13.922, 13.546], [12.98, 2.352, 11.228], [12.106, 11.085, 1.222], [0.86, 7.742, 12.336], [11.763, 4.575, 8.778], [0.113, 2.511, 7.227], [8.5, 3.847, 6.387], [2.337, 13.918, 11.169], [7.313, 10.911, 14.764], [5.094, 1.555, 11.447], [14.52, 9.179, 3.775], [0.166, 2.276, 3.087], [5.931, 5.459, 3.662], [12.781, 10.08, 12.963], [9.194, 10.259, 6.874], [9.566, 1.073, 9.465], [4.921, 4.615, 7.555], [3.966, 0.795, 2.628], [9.464, 3.859, 2.183], [3.836, 0.823, 7.727], [11.381, 10.933, 9.774], [11.643, 0.152, 1.242], [4.083, 8.232, 0.341], [14.669, 5.093, 14.035], [4.353, 8.799, 4.071], [1.204, 6.274, 8.549]]}}, "structure_relaxed_by_dft": {"cubic_cell_side_angstrom": 15.205, "positions_angstrom": {"In": [[6.748, 7.709, 1.554], [6.112, 6.364, 9.612], [10.985, 2.374, 7.424], [1.591, 15.025, 1.622], [6.664, 10.2, 5.543], [5.82, 12.765, 13.399], [12.374, 13.336, 11.692], [2.483, 3.441, 8.687], [13.48, 4.881, 2.107], [7.691, 10.752, 9.362], [8.55, 14.624, 7.774], [5.86, 8.584, 13.113], [7.211, 3.232, 12.68], [0.323, 0.893, 12.099]], "Sb": [[10.226, 8.52, 13.79], [14.808, 13.208, 2.593], [2.375, 10.821, 13.856], [14.756, 4.79, 11.448], [2.63, 8.194, 10.433], [14.024, 5.571, 6.771], [13.573, 12.036, 8.135], [6.346, 14.234, 3.105], [10.12, 0.697, 3.564], [3.419, 11.718, 8.058], [9.715, 13.454, 0.603], [1.396, 6.058, 5.082], [12.41, 10.975, 4.017], [0.398, 12.28, 12.133], [6.905, 3.406, 2.279], [4.579, 1.144, 14.684], [5.293, 11.793, 1.835], [10.557, 12.972, 6.633], [1.717, 1.587, 5.424], [10.632, 4.251, 14.572], [11.895, 8.01, 4.385], [13.675, 8.632, 11.12], [2.971, 11.663, 4.149], [3.573, 13.173, 15.169], [2.227, 3.707, 2.089], [1.223, 10.902, 1.969], [7.51, 14.604, 12.01], [3.34, 3.949, 4.741], [1.815, 14.131, 8.354], [13.203, 2.988, 15.128], [7.197, 2.759, 8.7], [3.095, 8.001, 6.45], [1.457, 10.463, 6.295], [13.782, 8.956, 0.554]], "Te": [[11.667, 7.163, 1.185], [9.502, 13.028, 3.949], [7.707, 0.28, 0.859], [13.479, 14.606, 9.395], [12.278, 4.713, 4.673], [9.529, 1.892, 13.506], [5.757, 8.876, 8.316], [1.775, 1.633, 14.586], [5.556, 3.977, 14.978], [4.432, 6.391, 11.86], [9.845, 12.878, 12.964], [7.176, 1.15, 6.008], [9.955, 6.306, 7.594], [0.54, 13.597, 5.246], [8.394, 9.491, 3.081], [11.531, 6.805, 11.972], [6.611, 13.397, 9.539], [5.461, 12.744, 6.211], [0.594, 10.675, 9.558], [8.028, 6.716, 14.376], [9.133, 7.291, 4.731], [2.05, 3.409, 11.463], [4.396, 10.809, 11.792], [12.153, 0.578, 5.593], [8.249, 9.09, 11.539], [0.905, 6.325, 2.277], [12.964, 8.339, 7.001], [8.297, 4.897, 10.656], [14.05, 14.264, 13.893], [13.206, 2.427, 11.483], [12.085, 11.119, 1.221], [0.897, 7.87, 12.631], [11.918, 4.708, 8.84], [0.0, 2.662, 7.44], [8.643, 3.886, 6.516], [2.346, 14.24, 11.2], [7.48, 11.285, 0.0], [5.166, 1.451, 11.746], [14.743, 9.267, 3.627], [0.026, 2.172, 3.037], [5.947, 5.794, 3.457], [13.055, 10.402, 13.217], [9.234, 10.4, 7.026], [9.75, 1.162, 9.649], [4.964, 4.614, 7.676], [4.102, 0.918, 2.73], [9.637, 4.127, 2.076], [3.763, 0.877, 7.782], [11.621, 11.057, 9.886], [11.841, 0.207, 1.382], [4.389, 8.605, 0.322], [14.792, 5.188, 14.249], [4.404, 9.02, 4.09], [1.327, 6.434, 8.679]]}}, "run_times": ["melt and quench on a learned NEP in LAMMPS, and an anneal on PET-MAD-S 1.6, 6 runs (98 to 102 atoms): 880 to 1,275 s each on 4 vCPUs (AMD EPYC).", "r²SCAN+rVV10 relaxation in VASP, 6 runs (98 to 102 atoms): 653 to 1,547 s each on 16 vCPUs (AMD EPYC, Intel Xeon).", "r²SCAN response to a field in VASP, with no result, 3 runs: 107 to 13,327 s each on 16 vCPUs (AMD EPYC).", "r²SCAN+rVV10 elastic constants in VASP, 6 runs (98 to 102 atoms): 657 to 1,647 s each on 16 vCPUs (AMD EPYC, Intel Xeon).", "HSE06 levels in VASP, 4 runs (98 to 102 atoms): 213 to 387 s each on 16 vCPUs (AMD EPYC).", "r²SCAN optical spectrum in VASP, 4 runs (98 to 102 atoms): 444 to 790 s each on 16 vCPUs (Intel Xeon).", "r²SCAN response to a field in VASP (102 atoms): 2,151 s on 16 vCPUs (Intel Xeon).", "r²SCAN+rVV10 force constants in VASP (102 atoms): 891 s on 16 vCPUs (Intel Xeon)."]}